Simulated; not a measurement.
{"formula": "Li2Ag(CO3)2", "space_group": "P-1", "property": "magnetic ground state among collinear orders", "method": {"name": "r²SCAN", "program": "dft", "known_error": "On insulators without a U in our tests, it told rightly whether a magnet has a net moment or is an antiferromagnet in 124 of 135, missed measured ordered moments by 0.4 μB on average, and gave an order to 9 of 22 that really have none. Its competing phases and elements may have used any of our builds. Put on one zero, their energies agreed within 0.13 meV per atom in nine of ten, but about one magnetic run in fifty ended in another state."}, "notes": ["The moments are spins alone, and a site's is that within a sphere whose radius is about 0.4 of its atom's shortest bond.", "A label such as O1 counts that element's sites, in the structure's order."], "caution": "Some of these results are doubtful; see the notes after them.", "values": {"magnetic_order": "antiferromagnetic", "kind_of_order_is_decided_in_this_method": false, "net_moment_μB_per_formula_unit": 0.0, "site_moments_μB": {"Ag": [0.47, -0.47], "O1": [0.09, -0.09], "O3": [0.07, -0.07]}, "list_of_orders": [{"order": "the ground state's order (spins opposed in none of the Ag–Ag pairs at 4.79 Å, all at 4.95 Å and none at 5.84 Å)", "energy_meV_per_magnetic_atom": -0.4}, {"order": "spins opposed in none of the Ag–Ag pairs at 4.79 Å, all at 4.95 Å and all at 5.84 Å", "energy_meV_per_magnetic_atom": -0.4}, {"order": "parallel spins", "energy_meV_per_magnetic_atom": 0}, {"order": "spins opposed in none of the Ag–Ag pairs at 4.79 Å, none at 4.95 Å and all at 5.84 Å", "energy_meV_per_magnetic_atom": 0.0}, {"order": "spins opposed in all of the Ag–Ag pairs at 4.79 Å, all at 4.95 Å and none at 5.84 Å", "energy_meV_per_magnetic_atom": 2.1}]}, "structure": {"cell": {"a": 4.785, "b": 4.951, "c": 5.837, "alpha": 77.01, "beta": 83.84, "gamma": 61.64}, "sites": [["Li", "2i", 0.2914, 0.463, 0.6486], ["Ag", "1a", 0, 0, 0], ["C", "2i", 0.3624, 0.2162, 0.2527], ["O", "2i", 0.0877, 0.2334, 0.233], ["O", "2i", 0.373, 0.4459, 0.3078], ["O", "2i", 0.3856, 0.0335, 0.7788]], "relaxed_in": "r²SCAN", "starting_structure": "a calculated one from the Alexandria database"}, "ground_state": {"method": "r²SCAN", "program": "dft", "energy_above_hull_meV_per_atom": 9}, "notes_on_the_results": {"notes": ["By their coarse meshes of k-points, the list's energies can be several meV off.", "The magnetic order is undecided, since the lowest states are too close to rank with confidence. One of them has a net moment of 1.0 μB per formula unit, and the values are for another. Spins are parallel out to 4.79 Å, and opposed in all of the Ag–Ag pairs at 4.95 Å and in all at 4.99 Å. The spins form alternating (010) layers, 4.3 Å apart.", "This is the lowest state found from nine collinear starts. The list's distances and energies, per Ag, are from rougher runs with fewer k-points, on the structure relaxed from parallel spins. With the full k-points, and relaxed only where that promised a gain, this state lies 0.4 meV per Ag below parallel spins. Relaxing this order promised next to no gain, so its structure is the one to which the parallel start relaxed. The gap depends on the order: in r²SCAN and on the same k-points, another state, with a net moment of 1.0 μB per formula unit, has a gap that is 0.09 eV narrower. The list leaves out further states, from +2.1 up.", "Without a U, the gap in r²SCAN of a compound with moments on an open d shell can be several times too narrow."]}}